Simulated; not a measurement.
{"material": "monolayer PdSe₂ on Ir(111)", "family": "contacts to monolayer semiconductors", "design": {"channel": "PdSe2", "contact": "Ir", "face": null}, "system": "monolayer PdSe₂ on Ir(111)", "channel": "PdSe₂", "contact": "Ir", "contact_structure": "fcc", "contact_face": "(111)", "method": "One unstrained sheet on a slab of the contact, relaxed in r²SCAN+rVV10 by our DFT code, with 0.1 eV of Gaussian smearing, from a structure that the learned potential PET-MAD had chosen and relaxed. The free sheet's HSE06 band edges, with spin–orbit shifts from r²SCAN in VASP, are placed by the electrostatic potential at the sheet's innermost atoms. The values are the cells' weighted mean.", "check_against_measurements": {"summary": "Against published spectra of 18 monolayers on clean conductors (such as those of Bruix et al.), hole barriers were 0.20 eV off (root mean square, and 0.64 at worst), and the change from one channel to another 0.13 eV off, while three monolayer transistors' electron barriers (Xing et al. and Liu et al.) were 0.16 to 0.63 eV under the calculated ones. The change from one contact to another is much less sure: in those spectra it was 0.23 eV off, no better than predicting no change (0.20), and in devices, mostly of thicker flakes that were calculated as one sheet, it was 0.34 eV off against 0.42, a gain that rests on one laboratory's series, with only 5 of 14 large calculated changes measured at half their size or more. One more measured contact gave no result, as its relaxation didn't settle. A later comparison, with one spectrum each of MoSSe, WSSe, PtTe₂, phosphorene, arsenene and PbI₂ (such as that of Sakano et al.), was worse: their hole barriers were 0.38 eV off (0.73 for phosphorene), and a change of channel 0.41 eV, against 0.73 for predicting none. Beyond those, only the dichalcogenides of Mo and W, PtSe₂, InSe and GaSe were compared. The other properties, the metallic compounds and most of the other contacts weren't.", "properties": {"electron barrier": {"bar": "missed, with an error of 0.23 eV in a change of contact in spectra, against 0.20 for predicting no change, though it met the bar in devices and, over all the spectra, for a change of channel", "least_change_taken_as_resolved": "0.45 eV"}, "hole barrier": {"bar": "missed, with an error of 0.23 eV in a change of contact in spectra, against 0.20 for predicting no change, though it met the bar in devices and, over all the spectra, for a change of channel", "least_change_taken_as_resolved": "0.45 eV"}}, "failed": {"a barrier's change between two contacts, against spectra": "an error in a change of 0.23 eV, against a bar of 0.40 and 0.20 for predicting no change, though it beat that against devices"}}, "limits": "This is an ideal, clean and static contact to an undoped sheet, unlike a metal that is evaporated straight onto one. The free sheet's edges are moved rigidly, which leaves out the contact's screening of the gap and the mixing of their states. Barriers read from transistors can be far lower. Only pure Fe, Co and Ni have spin, and no charge density wave is looked for. The sheet can shift one thin slab's work function by up to about 0.3 eV.", "caution": "Some of these results are doubtful; see the notes after them.", "definitions": "The electron barrier is the sheet's conduction edge less the Fermi level, and the hole barrier the Fermi level less its valence edge. The spacing is between the two facing planes of atoms. The work of separation parts the two without letting either relax.", "free_sheet": {"structure": "pentagonal", "lattice_A": [5.642, 5.847], "ionisation_energy_eV": 5.971, "electron_affinity_eV": 3.726}, "values": {"electron_barrier_eV": 1.084, "hole_barrier_eV": 1.161, "work_function_of_slab_underside_eV": 5.625, "vacuum_level_change_on_adding_sheet_eV": -0.43, "rigid_work_of_separation_J_per_m2": 3.033, "spacing_between_outer_planes_A": 2.171}, "cells": [{"contact_thickness": "4 planes", "contact_strains": [0.0182, -0.0302], "area_A2": 131.93, "weight": 0.5, "values": {"electron_barrier_eV": 1.082, "hole_barrier_eV": 1.163, "work_function_of_slab_underside_eV": 5.616, "vacuum_level_change_on_adding_sheet_eV": -0.418, "rigid_work_of_separation_J_per_m2": 2.949, "spacing_between_outer_planes_A": 2.171}, "largest_force_eV_per_A": 0.074, "structure_from_learned_potential": {"cell_A": [[5.642, 5.847, 0.0], [-11.283, 11.693, 0.0], [0.0, 0.0, 24.857]], "symbols": ["Se", "Se", "Pd", "Pd", "Se", "Se", "Se", "Se", "Pd", "Pd", "Se", "Se", "Se", "Se", "Pd", "Pd", "Se", "Se", "Se", "Se", "Pd", "Pd", "Se", "Se", "Ir", "Ir", "Ir", "Ir", "Ir", "Ir", "Ir", "Ir", "Ir", "Ir", "Ir", "Ir", "Ir", "Ir", "Ir", "Ir", "Ir", "Ir", "Ir", "Ir", "Ir", "Ir", "Ir", "Ir", "Ir", "Ir", "Ir", "Ir", "Ir", "Ir", "Ir", "Ir", "Ir", "Ir", "Ir", "Ir", "Ir", "Ir", "Ir", "Ir", "Ir", "Ir", "Ir", "Ir", "Ir", "Ir", "Ir", "Ir", "Ir", "Ir", "Ir", "Ir", "Ir", "Ir", "Ir", "Ir", "Ir", "Ir", "Ir", "Ir", "Ir", "Ir", "Ir", "Ir", "Ir", "Ir", "Ir", "Ir", "Ir", "Ir", "Ir", "Ir", "Ir", "Ir", "Ir", "Ir", "Ir", "Ir", "Ir", "Ir", "Ir", "Ir", "Ir", "Ir"], "positions_A": [[-1.116, 11.68, 17.733], [0.283, 14.555, 17.144], [0.773, 12.356, 16.287], [3.864, 15.289, 17.076], [1.85, 16.074, 16.04], [3.072, 13.205, 16.033], [-1.203, 17.426, 17.432], [0.295, 20.385, 17.482], [0.898, 18.255, 16.473], [3.877, 21.233, 16.193], [1.542, 21.846, 15.715], [3.167, 18.883, 15.568], [4.475, 5.847, 17.393], [5.845, 8.703, 17.217], [6.474, 6.59, 16.211], [9.478, 9.506, 16.557], [7.216, 10.237, 15.986], [8.89, 7.332, 15.686], [4.187, 11.463, 17.216], [5.985, 14.46, 17.857], [6.407, 12.354, 16.784], [9.526, 15.261, 15.898], [6.571, 15.825, 15.524], [8.586, 13.01, 15.931], [-0.018, 0.021, 13.551], [1.86, 1.938, 13.602], [-0.769, 2.526, 13.552], [3.796, 3.925, 13.572], [1.102, 4.456, 13.638], [-1.564, 5.033, 13.56], [-4.281, 5.627, 13.558], [2.984, 6.419, 13.624], [0.283, 6.962, 13.566], [-2.365, 7.523, 13.646], [-5.109, 8.077, 13.558], [-7.749, 8.656, 13.56], [2.197, 8.938, 13.701], [-0.534, 9.474, 13.628], [-3.257, 10.014, 13.674], [-5.908, 10.589, 13.563], [-8.589, 11.128, 13.549], [-1.354, 11.975, 13.627], [-4.07, 12.547, 13.616], [-6.713, 13.091, 13.622], [-4.849, 15.057, 13.609], [-6.0, 16.055, 11.372], [-9.761, 12.157, 11.372], [4.477, 6.867, 11.372], [-7.88, 14.106, 11.372], [0.716, 2.97, 11.372], [-1.97, 3.526, 11.372], [0.985, 9.93, 11.372], [2.597, 4.918, 11.372], [-0.09, 5.475, 11.372], [-2.776, 6.032, 11.372], [-5.462, 6.589, 11.372], [-2.507, 12.992, 11.372], [1.791, 7.424, 11.372], [-0.896, 7.981, 11.372], [-3.582, 8.538, 11.372], [-6.268, 9.095, 11.372], [-8.955, 9.652, 11.372], [-1.701, 10.487, 11.372], [-4.388, 11.044, 11.372], [-7.074, 11.6, 11.372], [-5.194, 13.549, 11.372], [-6.358, 14.57, 9.182], [-10.119, 10.672, 9.182], [4.119, 5.382, 9.182], [-8.238, 12.621, 9.182], [0.358, 1.485, 9.182], [3.313, 7.888, 9.182], [0.627, 8.445, 9.182], [2.239, 3.434, 9.182], [-0.448, 3.99, 9.182], [-3.134, 4.547, 9.182], [-0.179, 10.951, 9.182], [-2.866, 11.508, 9.182], [1.433, 5.939, 9.182], [-1.254, 6.496, 9.182], [-3.94, 7.053, 9.182], [-6.627, 7.61, 9.182], [-3.672, 14.013, 9.182], [-2.06, 9.002, 9.182], [-4.746, 9.559, 9.182], [-7.432, 10.116, 9.182], [-5.552, 12.064, 9.182], [-6.716, 13.085, 7.0], [-4.836, 15.034, 7.0], [-7.522, 15.591, 7.0], [-8.597, 11.136, 7.0], [-11.283, 11.693, 7.0], [2.955, 6.403, 7.0], [0.269, 6.96, 7.0], [-9.403, 13.642, 7.0], [-0.806, 2.506, 7.0], [2.149, 8.909, 7.0], [-0.537, 9.466, 7.0], [-3.224, 10.023, 7.0], [1.075, 4.454, 7.0], [-1.612, 5.011, 7.0], [-4.298, 5.568, 7.0], [-1.343, 11.972, 7.0], [-4.03, 12.528, 7.0], [-2.418, 7.517, 7.0], [-5.104, 8.074, 7.0], [-7.791, 8.631, 7.0], [-5.91, 10.58, 7.0]]}, "structure_after_dft": {"cell_A": [[5.642, 5.847, 0.0], [-11.283, 11.693, 0.0], [0.0, 0.0, 24.857]], "symbols": ["Se", "Se", "Pd", "Pd", "Se", "Se", "Se", "Se", "Pd", "Pd", "Se", "Se", "Se", "Se", "Pd", "Pd", "Se", "Se", "Se", "Se", "Pd", "Pd", "Se", "Se", "Ir", "Ir", "Ir", "Ir", "Ir", "Ir", "Ir", "Ir", "Ir", "Ir", "Ir", "Ir", "Ir", "Ir", "Ir", "Ir", "Ir", "Ir", "Ir", "Ir", "Ir", "Ir", "Ir", "Ir", "Ir", "Ir", "Ir", "Ir", "Ir", "Ir", "Ir", "Ir", "Ir", "Ir", "Ir", "Ir", "Ir", "Ir", "Ir", "Ir", "Ir", "Ir", "Ir", "Ir", "Ir", "Ir", "Ir", "Ir", "Ir", "Ir", "Ir", "Ir", "Ir", "Ir", "Ir", "Ir", "Ir", "Ir", "Ir", "Ir", "Ir", "Ir", "Ir", "Ir", "Ir", "Ir", "Ir", "Ir", "Ir", "Ir", "Ir", "Ir", "Ir", "Ir", "Ir", "Ir", "Ir", "Ir", "Ir", "Ir", "Ir", "Ir", "Ir", "Ir"], "positions_A": [[-0.447, 11.113, 18.127], [0.013, 14.736, 17.138], [0.408, 12.594, 15.942], [3.709, 15.267, 17.116], [1.829, 16.18, 15.995], [2.848, 13.247, 16.063], [-0.978, 17.433, 17.701], [0.056, 20.342, 17.503], [0.717, 18.345, 16.238], [3.977, 21.774, 15.864], [1.371, 22.189, 15.572], [3.187, 18.992, 15.552], [4.458, 6.053, 17.502], [5.885, 8.91, 17.364], [6.141, 6.965, 15.931], [9.451, 9.782, 16.446], [7.133, 10.519, 16.017], [8.88, 7.599, 15.64], [4.088, 11.591, 17.225], [5.707, 14.61, 18.354], [6.235, 12.713, 16.645], [9.652, 15.408, 15.861], [6.472, 15.86, 15.462], [8.485, 13.251, 15.83], [-0.016, 0.01, 13.541], [1.858, 1.956, 13.634], [-0.776, 2.525, 13.549], [3.768, 3.919, 13.578], [1.074, 4.469, 13.633], [-1.564, 5.043, 13.532], [-4.29, 5.607, 13.56], [2.994, 6.414, 13.604], [0.251, 6.962, 13.562], [-2.378, 7.521, 13.662], [-5.101, 8.078, 13.54], [-7.75, 8.651, 13.593], [2.212, 8.927, 13.744], [-0.562, 9.46, 13.59], [-3.258, 10.02, 13.65], [-5.902, 10.601, 13.542], [-8.555, 11.126, 13.585], [-1.352, 11.981, 13.626], [-4.056, 12.553, 13.589], [-6.7, 13.103, 13.614], [-4.863, 15.05, 13.572], [-6.0, 16.055, 11.382], [-9.761, 12.157, 11.382], [4.477, 6.867, 11.382], [-7.88, 14.106, 11.382], [0.716, 2.97, 11.382], [-1.97, 3.526, 11.382], [0.985, 9.93, 11.382], [2.597, 4.918, 11.382], [-0.09, 5.475, 11.382], [-2.776, 6.032, 11.382], [-5.462, 6.589, 11.382], [-2.507, 12.992, 11.382], [1.791, 7.424, 11.382], [-0.896, 7.981, 11.382], [-3.582, 8.538, 11.382], [-6.268, 9.095, 11.382], [-8.955, 9.652, 11.382], [-1.701, 10.487, 11.382], [-4.388, 11.044, 11.382], [-7.074, 11.6, 11.382], [-5.194, 13.549, 11.382], [-6.358, 14.57, 9.183], [-10.119, 10.672, 9.183], [4.119, 5.382, 9.183], [-8.238, 12.621, 9.183], [0.358, 1.485, 9.183], [3.313, 7.888, 9.183], [0.627, 8.445, 9.183], [2.239, 3.434, 9.183], [-0.448, 3.99, 9.183], [-3.134, 4.547, 9.183], [-0.179, 10.951, 9.183], [-2.866, 11.508, 9.183], [1.433, 5.939, 9.183], [-1.254, 6.496, 9.183], [-3.94, 7.053, 9.183], [-6.627, 7.61, 9.183], [-3.672, 14.013, 9.183], [-2.06, 9.002, 9.183], [-4.746, 9.559, 9.183], [-7.432, 10.116, 9.183], [-5.552, 12.064, 9.183], [-6.716, 13.085, 7.004], [-4.836, 15.034, 7.004], [-7.522, 15.591, 7.004], [-8.597, 11.136, 7.004], [-11.283, 11.693, 7.004], [2.955, 6.403, 7.004], [0.269, 6.96, 7.004], [-9.403, 13.642, 7.004], [-0.806, 2.506, 7.004], [2.149, 8.909, 7.004], [-0.537, 9.466, 7.004], [-3.224, 10.023, 7.004], [1.075, 4.454, 7.004], [-1.612, 5.011, 7.004], [-4.298, 5.568, 7.004], [-1.343, 11.972, 7.004], [-4.03, 12.528, 7.004], [-2.418, 7.517, 7.004], [-5.104, 8.074, 7.004], [-7.791, 8.631, 7.004], [-5.91, 10.58, 7.004]]}}, {"contact_thickness": "5 planes", "contact_strains": [0.0182, -0.0302], "area_A2": 131.93, "weight": 0.5, "values": {"electron_barrier_eV": 1.086, "hole_barrier_eV": 1.159, "work_function_of_slab_underside_eV": 5.635, "vacuum_level_change_on_adding_sheet_eV": -0.441, "rigid_work_of_separation_J_per_m2": 3.118, "spacing_between_outer_planes_A": 2.17}, "largest_force_eV_per_A": 0.075, "structure_from_learned_potential": {"cell_A": [[5.642, 5.847, 0.0], [-11.283, 11.693, 0.0], [0.0, 0.0, 27.103]], "symbols": ["Se", "Se", "Pd", "Pd", "Se", "Se", "Se", "Se", "Pd", "Pd", "Se", "Se", "Se", "Se", "Pd", "Pd", "Se", "Se", "Se", "Se", "Pd", "Pd", "Se", "Se", "Ir", "Ir", "Ir", "Ir", "Ir", "Ir", "Ir", "Ir", "Ir", "Ir", "Ir", "Ir", "Ir", "Ir", "Ir", "Ir", "Ir", "Ir", "Ir", "Ir", "Ir", "Ir", "Ir", "Ir", "Ir", "Ir", "Ir", "Ir", "Ir", "Ir", "Ir", "Ir", "Ir", "Ir", "Ir", "Ir", "Ir", "Ir", "Ir", "Ir", "Ir", "Ir", "Ir", "Ir", "Ir", "Ir", "Ir", "Ir", "Ir", "Ir", "Ir", "Ir", "Ir", "Ir", "Ir", "Ir", "Ir", "Ir", "Ir", "Ir", "Ir", "Ir", "Ir", "Ir", "Ir", "Ir", "Ir", "Ir", "Ir", "Ir", "Ir", "Ir", "Ir", "Ir", "Ir", "Ir", "Ir", "Ir", "Ir", "Ir", "Ir", "Ir", "Ir", "Ir", "Ir", "Ir", "Ir", "Ir", "Ir", "Ir", "Ir", "Ir", "Ir", "Ir", "Ir", "Ir", "Ir", "Ir", "Ir", "Ir", "Ir", "Ir", "Ir", "Ir", "Ir"], "positions_A": [[-10.775, 18.358, 19.98], [-9.39, 21.239, 19.371], [-8.9, 19.038, 18.514], [-5.804, 21.97, 19.318], [-7.813, 22.757, 18.278], [-6.599, 19.888, 18.269], [-10.869, 24.106, 19.668], [-9.38, 27.065, 19.719], [-8.772, 24.938, 18.706], [-5.79, 27.923, 18.413], [-8.129, 28.532, 17.944], [-6.503, 25.566, 17.802], [-5.194, 12.53, 19.627], [-3.827, 15.386, 19.451], [-3.201, 13.277, 18.435], [-0.192, 16.191, 18.791], [-2.456, 16.921, 18.221], [-0.779, 14.018, 17.919], [-5.487, 18.144, 19.452], [-3.687, 21.138, 20.103], [-3.266, 19.036, 19.022], [-0.142, 21.944, 18.126], [-3.104, 22.505, 17.762], [-1.087, 19.692, 18.169], [0.048, 0.02, 15.796], [1.894, 1.948, 15.802], [-0.753, 2.51, 15.885], [3.807, 3.926, 15.935], [1.077, 4.461, 15.862], [-1.648, 5.0, 15.914], [-4.296, 5.575, 15.8], [2.97, 6.459, 15.792], [0.255, 6.961, 15.862], [-2.458, 7.534, 15.852], [-5.102, 8.078, 15.856], [-7.812, 8.617, 15.839], [2.144, 8.91, 15.795], [-0.498, 9.486, 15.793], [-3.239, 10.042, 15.844], [-5.876, 10.605, 15.81], [-8.57, 11.136, 15.876], [-1.336, 11.96, 15.784], [-4.05, 12.546, 15.786], [-6.688, 13.099, 15.864], [-4.8, 15.053, 15.787], [-6.0, 16.055, 13.619], [-9.761, 12.157, 13.619], [4.477, 6.867, 13.619], [-7.88, 14.106, 13.619], [0.716, 2.97, 13.619], [-1.97, 3.526, 13.619], [0.985, 9.93, 13.619], [2.597, 4.918, 13.619], [-0.09, 5.475, 13.619], [-2.776, 6.032, 13.619], [-5.462, 6.589, 13.619], [-2.507, 12.992, 13.619], [1.791, 7.424, 13.619], [-0.896, 7.981, 13.619], [-3.582, 8.538, 13.619], [-6.268, 9.095, 13.619], [-8.955, 9.652, 13.619], [-1.701, 10.487, 13.619], [-4.388, 11.044, 13.619], [-7.074, 11.6, 13.619], [-5.194, 13.549, 13.619], [-6.358, 14.57, 11.392], [-10.119, 10.672, 11.392], [4.119, 5.382, 11.392], [-8.238, 12.621, 11.392], [0.358, 1.485, 11.392], [3.313, 7.888, 11.392], [0.627, 8.445, 11.392], [2.239, 3.434, 11.392], [-0.448, 3.99, 11.392], [-3.134, 4.547, 11.392], [-0.179, 10.951, 11.392], [-2.866, 11.508, 11.392], [1.433, 5.939, 11.392], [-1.254, 6.496, 11.392], [-3.94, 7.053, 11.392], [-6.627, 7.61, 11.392], [-3.672, 14.013, 11.392], [-2.06, 9.002, 11.392], [-4.746, 9.559, 11.392], [-7.432, 10.116, 11.392], [-5.552, 12.064, 11.392], [-6.716, 13.085, 9.176], [-4.836, 15.034, 9.176], [-7.522, 15.591, 9.176], [-8.597, 11.136, 9.176], [-11.283, 11.693, 9.176], [2.955, 6.403, 9.176], [0.269, 6.96, 9.176], [-9.403, 13.642, 9.176], [-0.806, 2.506, 9.176], [2.149, 8.909, 9.176], [-0.537, 9.466, 9.176], [-3.224, 10.023, 9.176], [1.075, 4.454, 9.176], [-1.612, 5.011, 9.176], [-4.298, 5.568, 9.176], [-1.343, 11.972, 9.176], [-4.03, 12.528, 9.176], [-2.418, 7.517, 9.176], [-5.104, 8.074, 9.176], [-7.791, 8.631, 9.176], [-5.91, 10.58, 9.176], [-7.074, 11.6, 7.0], [-5.194, 13.549, 7.0], [-7.88, 14.106, 7.0], [-8.955, 9.652, 7.0], [-6.0, 16.055, 7.0], [2.597, 4.918, 7.0], [-0.09, 5.475, 7.0], [-9.761, 12.157, 7.0], [4.477, 6.867, 7.0], [1.791, 7.424, 7.0], [-0.896, 7.981, 7.0], [-3.582, 8.538, 7.0], [0.716, 2.97, 7.0], [-1.97, 3.526, 7.0], [0.985, 9.93, 7.0], [-1.701, 10.487, 7.0], [-4.388, 11.044, 7.0], [-2.776, 6.032, 7.0], [-5.462, 6.589, 7.0], [-2.507, 12.992, 7.0], [-6.268, 9.095, 7.0]]}, "structure_after_dft": {"cell_A": [[5.642, 5.847, 0.0], [-11.283, 11.693, 0.0], [0.0, 0.0, 27.103]], "symbols": ["Se", "Se", "Pd", "Pd", "Se", "Se", "Se", "Se", "Pd", "Pd", "Se", "Se", "Se", "Se", "Pd", "Pd", "Se", "Se", "Se", "Se", "Pd", "Pd", "Se", "Se", "Ir", "Ir", "Ir", "Ir", "Ir", "Ir", "Ir", "Ir", "Ir", "Ir", "Ir", "Ir", "Ir", "Ir", "Ir", "Ir", "Ir", "Ir", "Ir", "Ir", "Ir", "Ir", "Ir", "Ir", "Ir", "Ir", "Ir", "Ir", "Ir", "Ir", "Ir", "Ir", "Ir", "Ir", "Ir", "Ir", "Ir", "Ir", "Ir", "Ir", "Ir", "Ir", "Ir", "Ir", "Ir", "Ir", "Ir", "Ir", "Ir", "Ir", "Ir", "Ir", "Ir", "Ir", "Ir", "Ir", "Ir", "Ir", "Ir", "Ir", "Ir", "Ir", "Ir", "Ir", "Ir", "Ir", "Ir", "Ir", "Ir", "Ir", "Ir", "Ir", "Ir", "Ir", "Ir", "Ir", "Ir", "Ir", "Ir", "Ir", "Ir", "Ir", "Ir", "Ir", "Ir", "Ir", "Ir", "Ir", "Ir", "Ir", "Ir", "Ir", "Ir", "Ir", "Ir", "Ir", "Ir", "Ir", "Ir", "Ir", "Ir", "Ir", "Ir", "Ir", "Ir"], "positions_A": [[-10.101, 17.759, 20.382], [-9.621, 21.438, 19.313], [-9.249, 19.275, 18.166], [-5.921, 21.912, 19.351], [-7.796, 22.844, 18.242], [-6.805, 19.909, 18.297], [-10.608, 24.188, 19.95], [-9.625, 26.97, 19.747], [-8.899, 25.012, 18.456], [-5.65, 28.525, 18.077], [-8.305, 28.886, 17.799], [-6.453, 25.656, 17.789], [-5.211, 12.709, 19.745], [-3.758, 15.584, 19.604], [-3.573, 13.657, 18.143], [-0.204, 16.443, 18.665], [-2.523, 17.195, 18.247], [-0.784, 14.266, 17.855], [-5.566, 18.251, 19.453], [-3.915, 21.269, 20.586], [-3.439, 19.403, 18.844], [0.017, 22.083, 18.078], [-3.194, 22.544, 17.691], [-1.187, 19.937, 18.049], [0.051, 0.026, 15.764], [1.869, 1.951, 15.794], [-0.761, 2.502, 15.905], [3.825, 3.91, 15.969], [1.051, 4.449, 15.818], [-1.647, 5.001, 15.889], [-4.281, 5.586, 15.768], [2.969, 6.438, 15.784], [0.265, 6.967, 15.852], [-2.433, 7.543, 15.813], [-5.08, 8.09, 15.84], [-7.802, 8.639, 15.866], [2.158, 8.911, 15.777], [-0.495, 9.491, 15.838], [-3.238, 10.036, 15.805], [-5.902, 10.598, 15.808], [-8.586, 11.15, 15.864], [-1.304, 11.961, 15.81], [-4.042, 12.532, 15.774], [-6.672, 13.094, 15.834], [-4.8, 15.05, 15.778], [-6.0, 16.055, 13.617], [-9.761, 12.157, 13.617], [4.477, 6.867, 13.617], [-7.88, 14.106, 13.617], [0.716, 2.97, 13.617], [-1.97, 3.526, 13.617], [0.985, 9.93, 13.617], [2.597, 4.918, 13.617], [-0.09, 5.475, 13.617], [-2.776, 6.032, 13.617], [-5.462, 6.589, 13.617], [-2.507, 12.992, 13.617], [1.791, 7.424, 13.617], [-0.896, 7.981, 13.617], [-3.582, 8.538, 13.617], [-6.268, 9.095, 13.617], [-8.955, 9.652, 13.617], [-1.701, 10.487, 13.617], [-4.388, 11.044, 13.617], [-7.074, 11.6, 13.617], [-5.194, 13.549, 13.617], [-6.358, 14.57, 11.4], [-10.119, 10.672, 11.4], [4.119, 5.382, 11.4], [-8.238, 12.621, 11.4], [0.358, 1.485, 11.4], [3.313, 7.888, 11.4], [0.627, 8.445, 11.4], [2.239, 3.434, 11.4], [-0.448, 3.99, 11.4], [-3.134, 4.547, 11.4], [-0.179, 10.951, 11.4], [-2.866, 11.508, 11.4], [1.433, 5.939, 11.4], [-1.254, 6.496, 11.4], [-3.94, 7.053, 11.4], [-6.627, 7.61, 11.4], [-3.672, 14.013, 11.4], [-2.06, 9.002, 11.4], [-4.746, 9.559, 11.4], [-7.432, 10.116, 11.4], [-5.552, 12.064, 11.4], [-6.716, 13.085, 9.19], [-4.836, 15.034, 9.19], [-7.522, 15.591, 9.19], [-8.597, 11.136, 9.19], [-11.283, 11.693, 9.19], [2.955, 6.403, 9.19], [0.269, 6.96, 9.19], [-9.403, 13.642, 9.19], [-0.806, 2.506, 9.19], [2.149, 8.909, 9.19], [-0.537, 9.466, 9.19], [-3.224, 10.023, 9.19], [1.075, 4.454, 9.19], [-1.612, 5.011, 9.19], [-4.298, 5.568, 9.19], [-1.343, 11.972, 9.19], [-4.03, 12.528, 9.19], [-2.418, 7.517, 9.19], [-5.104, 8.074, 9.19], [-7.791, 8.631, 9.19], [-5.91, 10.58, 9.19], [-7.074, 11.6, 7.014], [-5.194, 13.549, 7.014], [-7.88, 14.106, 7.014], [-8.955, 9.652, 7.014], [-6.0, 16.055, 7.014], [2.597, 4.918, 7.014], [-0.09, 5.475, 7.014], [-9.761, 12.157, 7.014], [4.477, 6.867, 7.014], [1.791, 7.424, 7.014], [-0.896, 7.981, 7.014], [-3.582, 8.538, 7.014], [0.716, 2.97, 7.014], [-1.97, 3.526, 7.014], [0.985, 9.93, 7.014], [-1.701, 10.487, 7.014], [-4.388, 11.044, 7.014], [-2.776, 6.032, 7.014], [-5.462, 6.589, 7.014], [-2.507, 12.992, 7.014], [-6.268, 9.095, 7.014]]}}], "notes_on_the_results": {"notes": ["in the first cell, the atoms of the sheet's lowest plane differ in height by 0.6 Å, so the barriers are means over unlike places", "in the second cell, the atoms of the sheet's lowest plane differ in height by 0.6 Å, so the barriers are means over unlike places", "a bond in the sheet has changed by over 10%, so the barriers only say where the free sheet's edges would lie"]}, "run_times": ["starting structure from the learned potential PET-MAD, 2 runs (108 to 129 atoms): 108 to 133 s each on 16 vCPUs (AMD EPYC).", "r²SCAN+rVV10 relaxation in our DFT code, 2 runs (108 to 129 atoms): 2,896 to 3,376 s each on 60 vCPUs (AMD EPYC).", "r²SCAN+rVV10 single point in our DFT code, 2 runs (108 to 129 atoms): 298 to 407 s each on 60 vCPUs (AMD EPYC).", "r²SCAN+rVV10 single points on the whole and its two parts in our DFT code, 2 runs (108 to 129 atoms): 215 to 408 s each on 60 vCPUs (AMD EPYC)."]}